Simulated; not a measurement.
{"formula": "C2H3N3O4SZn", "space_group": "P-1", "property": "electric field gradients and quadrupole couplings", "method": {"name": "r²SCAN+rVV10", "program": "dft", "known_error": "In our tests on 74 crystals, 83 quadrupole couplings of various elements lay typically 10% from the measured ones, and within 25% four times in five, though small ones can be far off."}, "notes": ["The gradients are for atoms at rest. Vzz is the tensor's principal value of largest size. A coupling is the size of eQVzz/h, for the isotope's tabulated quadrupole moment Q (Stone, IAEA, INDC(NDS)-0833, 2021). A site's number counts its element's sites in the structure's order.", "Our tests had no ²H, and no ¹⁴N in a molecule. Where water or a CH₃, NH₃ or NH₄ group turns, a measured coupling is an average, and can be far smaller.", "The remaining notes are on the crystal's structure and ground state.", "The gap in r²SCAN+rVV10 is typically 20 to 30% too narrow, by our tests."], "caution": "Some of these results are doubtful; see the notes after them.", "structure": {"cell": {"a": 5.117, "b": 7.605, "c": 15.097, "alpha": 87.75, "beta": 88.03, "gamma": 84.09}, "sites": [["Zn", "1a", 0, 0, 0], ["Zn", "1g", 0, 0.5, 0.5], ["Zn", "2i", 0.3156, 0.391, 0.2681], ["C", "2i", -0.0021, 0.8952, 0.6907], ["C", "2i", 0.0754, 0.4846, 0.8633], ["C", "2i", 0.1935, 0.8459, 0.5647], ["C", "2i", 0.2031, 0.7046, 0.1401], ["O", "2i", 0.1912, 0.1156, 0.1026], ["O", "2i", 0.2174, 0.6142, 0.3973], ["O", "2i", 0.3466, 0.355, 0.5468], ["O", "2i", 0.3459, 0.9825, 0.9211], ["O", "2i", 0.3958, 0.4956, 0.6863], ["O", "2i", 0.4829, 0.7965, 0.8004], ["O", "2i", 0.4899, 0.8208, 0.3264], ["O", "2i", 0.5092, 0.6732, 0.9503], ["N", "2i", 0.0311, 0.7242, 0.5779], ["N", "2i", 0.0516, 0.7571, 0.0735], ["N", "2i", 0.0942, 0.2434, 0.3419], ["N", "2i", 0.1238, 0.3642, 0.9277], ["N", "2i", 0.1303, 0.5549, 0.1812], ["N", "2i", 0.1776, 0.9545, 0.6337], ["H", "2i", 0.0597, 0.0505, 0.2457], ["H", "2i", 0.1854, 0.5968, 0.8506], ["H", "2i", 0.2727, 0.3539, 0.9746], ["H", "2i", 0.2989, 0.0541, 0.6459], ["H", "2i", 0.3252, 0.8557, 0.5081], ["H", "2i", 0.3644, 0.7741, 0.1595], ["S", "2i", 0.4639, 0.1661, 0.1054], ["S", "2i", 0.4932, 0.6482, 0.3739]], "relaxed_in": "r²SCAN+rVV10", "starting_structure": "a measured one from the Crystallography Open Database"}, "values": {"sites": {"Zn1": {"Vzz_1e21_V_per_m2": -3.5, "asymmetry": 0.21, "isotope": "67Zn", "quadrupole_coupling_size_MHz": 10.3, "highest_NQR_line_MHz": 3.07}, "Zn2": {"Vzz_1e21_V_per_m2": -3.5, "asymmetry": 0.38, "isotope": "67Zn", "quadrupole_coupling_size_MHz": 10.3, "highest_NQR_line_MHz": 3.02}, "Zn3": {"Vzz_1e21_V_per_m2": -4.05, "asymmetry": 0.97, "isotope": "67Zn", "quadrupole_coupling_size_MHz": 12.0, "highest_NQR_line_MHz": 3.18}, "C1": {"Vzz_1e21_V_per_m2": -2.72, "asymmetry": 0.54}, "C2": {"Vzz_1e21_V_per_m2": -2.62, "asymmetry": 0.54}, "C3": {"Vzz_1e21_V_per_m2": -2.42, "asymmetry": 0.33}, "C4": {"Vzz_1e21_V_per_m2": -2.43, "asymmetry": 0.44}, "O1": {"Vzz_1e21_V_per_m2": 13.7, "asymmetry": 0.2, "isotope": "17O", "quadrupole_coupling_size_MHz": 8.49, "highest_NQR_line_MHz": 2.53}, "O2": {"Vzz_1e21_V_per_m2": 14.1, "asymmetry": 0.14, "isotope": "17O", "quadrupole_coupling_size_MHz": 8.76, "highest_NQR_line_MHz": 2.62}, "O3": {"Vzz_1e21_V_per_m2": 13.9, "asymmetry": 0.21, "isotope": "17O", "quadrupole_coupling_size_MHz": 8.58, "highest_NQR_line_MHz": 2.55}, "O4": {"Vzz_1e21_V_per_m2": 13.8, "asymmetry": 0.21, "isotope": "17O", "quadrupole_coupling_size_MHz": 8.53, "highest_NQR_line_MHz": 2.54}, "O5": {"Vzz_1e21_V_per_m2": 13.4, "asymmetry": 0.38, "isotope": "17O", "quadrupole_coupling_size_MHz": 8.32, "highest_NQR_line_MHz": 2.43}, "O6": {"Vzz_1e21_V_per_m2": 13.9, "asymmetry": 0.25, "isotope": "17O", "quadrupole_coupling_size_MHz": 8.61, "highest_NQR_line_MHz": 2.55}, "O7": {"Vzz_1e21_V_per_m2": 13.0, "asymmetry": 0.08, "isotope": "17O", "quadrupole_coupling_size_MHz": 8.05, "highest_NQR_line_MHz": 2.41}, "O8": {"Vzz_1e21_V_per_m2": 13.0, "asymmetry": 0.19, "isotope": "17O", "quadrupole_coupling_size_MHz": 8.04, "highest_NQR_line_MHz": 2.39}, "N1": {"Vzz_1e21_V_per_m2": 7.06, "asymmetry": 0.93, "Vzz_axis": "at 53° to its shortest bond (to C)", "isotope": "14N", "quadrupole_coupling_size_MHz": 3.49, "highest_NQR_line_MHz": 3.43}, "N2": {"Vzz_1e21_V_per_m2": 7.53, "asymmetry": 0.81, "Vzz_axis": "at 56° to its shortest bond (to C)", "isotope": "14N", "quadrupole_coupling_size_MHz": 3.72, "highest_NQR_line_MHz": 3.54}, "N3": {"Vzz_1e21_V_per_m2": 6.7, "asymmetry": 0.64, "Vzz_axis": "at 53° to its shortest bond (to C)", "isotope": "14N", "quadrupole_coupling_size_MHz": 3.31, "highest_NQR_line_MHz": 3.02}, "N4": {"Vzz_1e21_V_per_m2": 5.96, "asymmetry": 0.41, "Vzz_axis": "at 73° to the line to its nearest atom, an H", "isotope": "14N", "quadrupole_coupling_size_MHz": 2.95, "highest_NQR_line_MHz": 2.51}, "N5": {"Vzz_1e21_V_per_m2": -4.3, "asymmetry": 0.78, "Vzz_axis": "at 52° to its shortest bond (to C)", "isotope": "14N", "quadrupole_coupling_size_MHz": 2.13, "highest_NQR_line_MHz": 2.01}, "N6": {"Vzz_1e21_V_per_m2": 3.24, "asymmetry": 0.58, "Vzz_axis": "at 88° to the line to its nearest atom, an H", "isotope": "14N", "quadrupole_coupling_size_MHz": 1.6, "highest_NQR_line_MHz": 1.43}, "H1": {"Vzz_1e21_V_per_m2": 2.75, "asymmetry": 0.09, "isotope": "2H", "quadrupole_coupling_size_MHz": 0.19, "highest_NQR_line_MHz": 0.147}, "H2": {"Vzz_1e21_V_per_m2": 2.79, "asymmetry": 0.07, "isotope": "2H", "quadrupole_coupling_size_MHz": 0.193, "highest_NQR_line_MHz": 0.148}, "H3": {"Vzz_1e21_V_per_m2": 2.04, "asymmetry": 0.22, "isotope": "2H", "quadrupole_coupling_size_MHz": 0.141, "highest_NQR_line_MHz": 0.113}, "H4": {"Vzz_1e21_V_per_m2": 2.07, "asymmetry": 0.18, "isotope": "2H", "quadrupole_coupling_size_MHz": 0.143, "highest_NQR_line_MHz": 0.114}, "H5": {"Vzz_1e21_V_per_m2": 2.9, "asymmetry": 0.1, "isotope": "2H", "quadrupole_coupling_size_MHz": 0.201, "highest_NQR_line_MHz": 0.156}, "H6": {"Vzz_1e21_V_per_m2": 2.81, "asymmetry": 0.07, "isotope": "2H", "quadrupole_coupling_size_MHz": 0.194, "highest_NQR_line_MHz": 0.149}, "S1": {"Vzz_1e21_V_per_m2": 1.28, "asymmetry": 0.72, "isotope": "33S", "quadrupole_coupling_size_MHz": 2.15, "highest_NQR_line_MHz": 1.16}, "S2": {"Vzz_1e21_V_per_m2": -1.58, "asymmetry": 0.83, "isotope": "33S", "quadrupole_coupling_size_MHz": 2.65, "highest_NQR_line_MHz": 1.47}}}, "ground_state": {"method": "r²SCAN+rVV10", "program": "dft", "energy_above_hull_meV_per_atom": 162, "magnetic_order": "none"}, "notes_on_the_results": {"notes": ["By Löwdin's projections, N1's p orbital along the axis of Vzz holds 1.02 electrons, and the two across it 1.41 each on average; N2's p orbital along the axis of Vzz holds 1.01 electrons, and the two across it 1.41 each on average; N3's p orbital along the axis of Vzz holds 1.04 electrons, and the two across it 1.43 each on average. These counts move charge from anions to cations, so they compare only between sites with like neighbours, and to about 0.03 electron. In our tests such counts followed large changes of a gradient, but not always those of about 10%.", "Where the asymmetry is near 1, Vzz's sign and axis say little."]}, "run_times": {"this_property": ["r²SCAN+rVV10 single point with electric field gradients (56 atoms, 72 k-points): 35 s on 16 vCPUs (AMD EPYC).", "r²SCAN+rVV10 single point (56 atoms, 72 k-points): 48 s on 16 vCPUs (AMD EPYC).", "Together these used 22 vCPU-minutes."]}}